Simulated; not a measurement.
{"formula": "SrCa8As6", "space_group": "R-3", "property": "Bader charges", "method": {"name": "r²SCAN+rVV10, with Bader's analysis of the density", "program": "our DFT code", "known_error": "In our tests on over 100 crystals, our DFT code's and VASP's mean charges of an element differed by 0.01 e in the median, and by about 0.3 e at most, in perchlorates, where our DFT code's match a calculation with all the electrons."}, "notes": ["Sites are numbered by element in the order of the structure's list, and are given only where an element's atoms differ by 0.05 e or more.", "A Bader charge is not an oxidation state: in a salt it's usually smaller, and in an alloy it also counts how the atoms share the space.", "Our own script averages the atoms' charges, and gives any maximum of the density on a bond between two like atoms of a non-metal or metalloid to those atoms.", "The remaining notes are on the crystal's structure and ground state.", "The gap in r²SCAN+rVV10 is typically 20 to 30% too narrow, by our tests."], "values": {"mean_charges_e": {"Sr": 1.41, "Ca": 1.4, "As": -2.1}, "charges_of_unlike_sites_e": {"Ca1": 1.46, "Ca2": 1.38}, "mean_basin_volumes_Å3": {"Sr": 20.5, "Ca": 15.7, "As": 47.6}}, "structure": {"cell": {"a": 8.282, "c": 21.805}, "sites": [["Sr", "3a", 0, 0, 0], ["Ca", "6c", 0, 0, 0.333], ["Ca", "18f", 0.0006, 0.335, 0.7816], ["As", "18f", 0.0008, 0.3375, 0.9224]], "relaxed_in": "r²SCAN+rVV10", "starting_structure": "a calculated one from the Alexandria database"}, "ground_state": {"method": "r²SCAN+rVV10", "program": "our DFT code", "energy_above_hull_meV_per_atom": 20, "magnetic_order": "none"}, "run_times": {"this_property": ["Our DFT code, r²SCAN+rVV10 single point with Bader charges (15 atoms, 98 k-points): 13 s on 16 vCPUs (AMD EPYC)."]}}